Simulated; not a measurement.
{"formula": "BaRuTaO6", "space_group": "P312", "property": "band gap", "method": {"name": "HSE06, without phonons or spin–orbit coupling", "program": "dft", "known_error": "In our one test on a magnet of a 4d or 5d metal HSE06's gap was about 2 eV wider than the measured one, and in 44 magnetic insulators of 3d metals it missed by 0.7 eV on average."}, "notes": ["Whether the gap is direct is judged in the zone of the magnetic cell, which is twice as large as the crystal's primitive cell and folds its bands.", "Excitations within a partly filled d shell can absorb light far below this gap.", "Spin–orbit coupling, which is left out, may change this gap.", "The remaining notes are on the crystal's structure and ground state.", "The magnetic orders were compared without spin–orbit coupling, which is strong on Ru, and can change which is lowest.", "r²SCAN can choose the wrong magnetic order, or give one to a crystal that really has none."], "caution": "The crystal's structure or ground state is in some doubt; see the notes after the results.", "structure": {"cell": {"a": 5.272, "c": 5.744}, "sites": [["Ba", "1a", 0, 0, 0], ["Ru", "1d", "1/3", "2/3", 0.5], ["Ta", "1f", "2/3", "1/3", 0.5], ["O", "6l", 0.0045, 0.3883, 0.3082]], "relaxed_in": "r²SCAN", "starting_structure": "a calculated one from the Alexandria database"}, "values": {"band_gap_eV": 2.81, "gap_type": "indirect", "least_direct_gap_eV": 2.87, "band_gap_with_spin_orbit_eV": null}, "ground_state": {"method": "r²SCAN", "program": "dft", "energy_above_hull_meV_per_atom": 47, "band_gap_eV": 1.5, "band_gap_with_spin_orbit_eV": 1.47, "magnetic_order": "antiferromagnetic"}, "notes_on_the_results": {"notes": ["HSE06 with spin–orbit coupling isn't set up here for magnets. The change that the coupling makes in r²SCAN would leave a gap of 2.78 eV, but what it does to this partly filled shell there needn't hold in HSE06.", "The remaining notes are on the crystal's structure and ground state.", "A non-collinear magnetic order, of which none was calculated, is likely to be lower."]}, "run_times": {"this_property": ["HSE06 single point with band energies (18 atoms, 24 k-points, bands at 6 k-points, spin-polarised): 65 s on 16 vCPUs (AMD EPYC)."]}}